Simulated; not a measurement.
{"material": "amorphous SiO₂/largely crystalline HfO₂ with an oxide layer of 50% Ho and 50% Lu", "family": "dipole layers between amorphous silica and largely crystalline hafnia", "design": {"dopant": "Lu", "codopant": "Ho", "share": 50}, "added_cations_1e14_per_cm2": {"Ho": 3.63, "Lu": 3.63}, "method": "Learned potentials made this structure. NEP89 quenched the two films, and PET-MAD relaxed them, and then, with every mass set to 25 u, melted the middle of the stack at 5000 K, held it at 3200 K for 4.5 ps, cooled it to 1400 K in 9 ps and then to 100 K, and relaxed it. r²SCAN in our DFT code at 500 eV (PAW, Γ point, dipole correction) then relaxed it for up to 12 steps, towards 0.12 eV/Å. Atoms tagged 0 stayed where the potentials put them, and those tagged 2 moved as one body. The undoped stacks' and crystalline oxides' values were calculated beforehand in our DFT code, with the same PAW files. A threshold shift is the vacuum step of a blank, which is the same stack with a layer of HfO₂, less this stack's. The learned potential is poor for open 4f shells, so it melted Y in place of Ho, and only the DFT relaxation tells the two apart. There Ho is trivalent, with its 4f electrons held in the core, so their levels are left out of the gap.", "check_against_measurements": "This method missed its check: for six elements, differences between mean shifts were 0.32 V off, where 0.25 was allowed and predicting no change gives 0.44. That supports a large change's direction, and not its size. The other quantities are unchecked. No measured shift was compared for Ho. No measured shift was compared for Lu.", "limits": "There is no silicon channel, gate metal or fixed charge, and the layer was put at the interface by hand. The potentials have no explicit long-range electrostatics. PET-MAD's energies favour large dipoles more than r²SCAN's do, so it probably exaggerates differences between layers. The slab's free faces can set its gap. The melt's height is fixed by an assumed volume for each oxide, which the added thickness mostly repeats.", "note": "This is one small glass. Its step scatters from glass to glass by 0.6 to 1.2 V, depending on the layer, so only the mean of many is a prediction. A state's shares are as our DFT code divides it among the atoms, and another division would give other shares.", "caution": "Some of these results are doubtful; see the notes after them.", "zero_of_the_shifts": "The blank only adds HfO₂ to HfO₂, which should shift nothing, yet its vacuum step lies 0.26 ± 0.05 V from that of the stack with no layer, for an unknown cause. So the zero of these shifts is unsure by about that much, and those from the blank were mostly more negative than the measured ones. This layer's mean shift is negative from the blank and positive from the stack with no layer, so the calculation doesn't show which way it moves a threshold.", "threshold_shift_of_all_cells_V": {"mean": -0.219, "standard_error": 0.072, "cells": 128, "mean_from_the_stack_with_no_layer": 0.046}, "r2SCAN": {"vacuum_step_hafnia_less_silica_eV": -0.355, "slab_gap_eV": 3.951, "highest_filled_state_shares": {"O": 0.96, "Si": 0.0, "Hf": 0.04, "Ho": 0.0, "Lu": 0.0}, "lowest_empty_state_shares": {"O": 0.59, "Si": 0.08, "Hf": 0.18, "Ho": 0.09, "Lu": 0.06}, "threshold_shift_V": -0.379, "largest_force_left_eV_per_angstrom": 0.107, "dopants": {"Ho": {"effective_coordination_number": 5.52, "oxygen_bond_angstrom": 2.253, "share_of_its_oxygens_on_Si": 0.44, "share_of_its_oxygens_on_Hf": 0.56}, "Lu": {"effective_coordination_number": 5.74, "oxygen_bond_angstrom": 2.233, "share_of_its_oxygens_on_Si": 0.27, "share_of_its_oxygens_on_Hf": 0.68}}, "Si_O_Si_bridges": 42, "oxygens_on_one_Si": 12, "O_O_bonds": 0}, "structure_from_the_learned_potentials": {"cell_angstrom": [10.5, 10.5, 29.0], "elements": "O O Si O O O O O O O Si O O O Si Si O O Si Si O O Si Si O O Si O Si Si O Si Si Si Si Si O Si Si O Si O Si O O O O O Si O O O O O O Si O O O O O O O Si O O Si O O O O O O Hf Hf Hf O O O Hf O O O O O Hf O O O Hf Hf Hf O O O Hf O O O O O Hf O O O O O O O Hf O O O O Hf O Hf O O Hf Hf O O O Hf O O O O O Hf O Hf Hf Hf Hf O Hf O O O Hf O Hf O O O O Ho Ho O O Ho O O O Lu Lu Lu O Ho Lu O O", "tags": "10100010110100101111011010000011100011111111101011110000100000100001011122112221211122111112122221211212212122121111121221112222222111121112222111111111111111111111", "positions_angstrom": [[8.366, 8.681, 10.003], [10.096, 2.97, 6.062], [1.038, 9.72, 11.286], [10.276, 7.886, 8.185], [8.275, 9.634, 7.542], [0.673, 5.413, 7.304], [8.209, 4.15, 10.449], [6.567, 9.819, 5.397], [1.089, 6.485, 9.794], [7.815, 10.298, 11.923], [7.968, 6.648, 6.411], [8.434, 5.133, 13.014], [10.433, 0.871, 7.607], [6.603, 4.826, 8.403], [7.301, 6.223, 12.561], [10.237, 1.318, 6.052], [9.148, 2.532, 14.33], [7.153, 2.101, 12.596], [4.902, 9.165, 13.668], [2.012, 5.711, 10.889], [8.426, 7.992, 5.555], [3.278, 2.21, 11.054], [4.742, 2.389, 10.207], [3.906, 7.888, 7.961], [1.279, 5.432, 12.264], [9.047, 0.356, 5.428], [1.273, 0.52, 8.438], [5.052, 3.951, 6.582], [8.095, 9.594, 5.929], [8.754, 8.41, 8.494], [5.532, 3.76, 10.58], [3.73, 8.082, 11.048], [1.874, 2.854, 10.299], [2.573, 0.771, 5.898], [4.541, 2.48, 7.032], [5.128, 10.182, 6.062], [2.33, 8.792, 11.487], [7.3, 1.26, 11.25], [8.581, 8.879, 11.567], [6.394, 9.383, 14.345], [6.741, 4.734, 10.049], [3.43, 6.491, 11.147], [0.745, 5.677, 16.26], [2.394, 4.347, 10.066], [0.263, 2.994, 10.803], [2.347, 10.496, 7.334], [4.856, 8.544, 12.13], [4.578, 6.407, 7.812], [9.318, 3.086, 9.957], [8.511, 1.67, 10.204], [6.696, 6.033, 11.028], [5.826, 1.19, 10.518], [7.896, 7.128, 7.98], [5.435, 1.147, 6.744], [3.135, 2.264, 6.236], [9.962, 4.317, 7.024], [7.986, 7.722, 12.512], [4.354, 2.448, 8.639], [2.32, 7.533, 7.722], [6.473, 6.124, 6.054], [8.878, 5.3, 6.301], [1.109, 0.936, 5.217], [4.1, 8.44, 9.497], [0.96, 6.769, 8.198], [9.624, 3.639, 8.471], [4.681, 8.892, 6.948], [5.628, 5.337, 7.205], [1.763, 1.952, 8.99], [3.78, 10.468, 5.138], [10.171, 9.022, 11.842], [10.416, 6.531, 15.149], [0.934, 10.069, 9.695], [5.732, 5.741, 21.851], [6.987, 2.239, 23.432], [5.648, 2.502, 16.708], [3.835, 2.536, 19.357], [8.455, 5.743, 22.038], [5.733, 2.24, 21.85], [5.695, 0.49, 23.807], [2.777, 7.365, 17.719], [5.693, 7.496, 23.807], [0.29, 4.172, 15.992], [6.938, 2.069, 18.54], [7.43, 3.845, 16.584], [0.44, 3.992, 23.799], [9.571, 7.491, 22.325], [1.549, 2.845, 14.003], [9.589, 7.434, 20.207], [4.067, 1.414, 17.52], [2.431, 0.16, 17.313], [8.247, 0.307, 18.112], [6.989, 9.238, 23.432], [4.107, 0.082, 13.652], [3.207, 2.242, 22.047], [5.736, 9.236, 21.849], [9.57, 3.991, 22.324], [0.441, 0.491, 23.8], [9.536, 9.133, 18.289], [8.457, 9.24, 22.039], [4.673, 4.036, 20.325], [1.464, 8.83, 17.014], [4.319, 7.494, 22.337], [9.424, 2.06, 17.876], [8.137, 7.489, 23.855], [2.882, 3.991, 23.859], [3.972, 9.085, 17.866], [5.694, 3.994, 23.808], [1.71, 0.17, 19.277], [8.134, 3.991, 23.851], [1.732, 9.24, 23.432], [9.836, 3.868, 19.79], [0.44, 7.491, 23.8], [4.775, 3.849, 17.969], [9.008, 10.476, 16.046], [5.168, 5.546, 19.021], [3.19, 5.881, 19.034], [0.429, 2.072, 19.408], [0.483, 5.735, 21.843], [7.322, 5.474, 19.011], [1.733, 5.739, 23.431], [6.989, 5.741, 23.432], [1.798, 7.756, 19.556], [4.414, 0.663, 20.152], [5.025, 3.73, 15.199], [9.57, 0.492, 22.326], [3.205, 9.244, 22.046], [2.881, 0.492, 23.862], [3.206, 5.743, 22.045], [0.48, 2.239, 21.845], [8.136, 0.49, 23.854], [4.321, 0.492, 22.338], [9.7, 0.54, 20.098], [7.9, 7.561, 19.061], [0.443, 9.153, 19.758], [5.438, 9.645, 19.33], [4.322, 3.994, 22.335], [2.352, 6.013, 16.085], [2.404, 1.147, 13.627], [5.758, 7.59, 19.46], [0.482, 9.236, 21.844], [8.453, 2.24, 22.038], [1.734, 2.241, 23.431], [2.879, 7.491, 23.86], [8.13, 3.657, 18.398], [1.22, 0.528, 12.201], [4.816, 6.591, 17.046], [7.793, 7.686, 17.066], [6.578, 1.615, 15.252], [9.881, 8.391, 16.278], [4.316, 5.76, 15.029], [7.426, 9.538, 19.584], [1.383, 1.864, 17.572], [10.472, 4.442, 13.625], [2.043, 3.35, 19.671], [0.488, 6.225, 17.773], [6.16, 5.922, 13.691], [0.111, 2.054, 15.836], [1.139, 5.518, 19.761], [5.868, 8.46, 16.335], [4.306, 8.072, 14.742], [7.136, 3.67, 14.244], [7.891, 0.57, 14.194], [1.706, 0.476, 15.35], [6.33, 10.209, 17.512]]}, "structure_after_r2SCAN": {"cell_angstrom": [10.5, 10.5, 29.0], "elements": "O O Si O O O O O O O Si O O O Si Si O O Si Si O O Si Si O O Si O Si Si O Si Si Si Si Si O Si Si O Si O Si O O O O O Si O O O O O O Si O O O O O O O Si O O Si O O O O O O Hf Hf Hf O O O Hf O O O O O Hf O O O Hf Hf Hf O O O Hf O O O O O Hf O O O O O O O Hf O O O O Hf O Hf O O Hf Hf O O O Hf O O O O O Hf O Hf Hf Hf Hf O Hf O O O Hf O Hf O O O O Ho Ho O O Ho O O O Lu Lu Lu O Ho Lu O O", "tags": "10100010110100101111011010000011100011111111101011110000100000100001011122112221211122111112122221211212212122121111121221112222222111121112222111111111111111111111", "positions_angstrom": [[8.389, 8.726, 9.986], [10.096, 2.97, 6.062], [1.087, 9.737, 11.246], [10.276, 7.886, 8.185], [8.275, 9.634, 7.542], [0.673, 5.413, 7.304], [8.202, 4.196, 10.433], [6.567, 9.819, 5.397], [1.105, 6.488, 9.783], [7.883, 10.421, 11.837], [7.968, 6.648, 6.411], [8.462, 5.317, 12.863], [10.433, 0.871, 7.607], [6.603, 4.826, 8.403], [7.311, 6.382, 12.45], [10.237, 1.318, 6.052], [9.196, 2.782, 14.124], [7.187, 2.251, 12.449], [4.979, 9.364, 13.478], [2.109, 5.758, 10.836], [8.426, 7.992, 5.555], [3.295, 2.27, 11.075], [4.752, 2.444, 10.202], [3.906, 7.888, 7.961], [1.445, 5.559, 12.246], [9.047, 0.356, 5.428], [1.273, 0.52, 8.438], [5.052, 3.951, 6.582], [8.095, 9.594, 5.929], [8.754, 8.41, 8.494], [5.518, 3.829, 10.574], [3.782, 8.148, 10.984], [1.866, 2.896, 10.311], [2.573, 0.771, 5.898], [4.541, 2.48, 7.032], [5.128, 10.182, 6.062], [2.371, 8.802, 11.476], [7.318, 1.344, 11.157], [8.622, 8.988, 11.531], [6.453, 9.627, 14.167], [6.74, 4.788, 10.037], [3.534, 6.546, 11.002], [0.794, 5.973, 15.978], [2.433, 4.364, 10.029], [0.261, 3.096, 10.799], [2.347, 10.496, 7.334], [4.954, 8.656, 11.976], [4.578, 6.407, 7.812], [9.319, 3.138, 9.958], [8.528, 1.717, 10.106], [6.717, 6.147, 10.92], [5.838, 1.24, 10.456], [7.896, 7.128, 7.98], [5.435, 1.147, 6.744], [3.135, 2.264, 6.236], [9.962, 4.317, 7.024], [7.97, 7.876, 12.468], [4.354, 2.448, 8.639], [2.32, 7.533, 7.722], [6.473, 6.124, 6.054], [8.878, 5.3, 6.301], [1.109, 0.936, 5.217], [4.108, 8.537, 9.439], [0.96, 6.769, 8.198], [9.624, 3.639, 8.471], [4.681, 8.892, 6.948], [5.628, 5.337, 7.205], [1.75, 1.936, 9.04], [3.78, 10.468, 5.138], [10.21, 9.077, 11.819], [10.461, 6.816, 14.871], [0.959, 10.013, 9.646], [5.704, 6.092, 21.518], [6.959, 2.59, 23.1], [5.678, 2.767, 16.486], [3.822, 2.872, 19.055], [8.427, 6.094, 21.705], [5.704, 2.59, 21.517], [5.667, 0.841, 23.474], [2.82, 7.687, 17.447], [5.665, 7.846, 23.474], [0.4, 4.448, 15.706], [7.002, 2.412, 18.275], [7.454, 4.188, 16.286], [0.412, 4.342, 23.466], [9.543, 7.842, 21.992], [1.543, 3.014, 13.704], [9.61, 7.765, 19.9], [4.109, 1.705, 17.25], [2.491, 0.454, 17.09], [8.315, 0.634, 17.867], [6.961, 9.588, 23.1], [4.198, 0.275, 13.367], [3.179, 2.593, 21.714], [5.707, 9.587, 21.516], [9.541, 4.342, 21.992], [0.413, 0.841, 23.467], [9.541, 9.414, 18.002], [8.429, 9.591, 21.706], [4.666, 4.358, 20.008], [1.473, 9.146, 16.803], [4.291, 7.845, 22.004], [9.479, 2.402, 17.562], [8.108, 7.84, 23.522], [2.853, 4.342, 23.526], [4.02, 9.396, 17.595], [5.665, 4.344, 23.475], [1.718, 0.509, 19.034], [8.106, 4.342, 23.518], [1.704, 9.591, 23.099], [9.852, 4.218, 19.494], [0.411, 7.842, 23.467], [4.801, 4.169, 17.672], [9.178, 10.766, 15.79], [5.213, 5.862, 18.747], [3.234, 6.215, 18.754], [0.452, 2.422, 19.117], [0.455, 6.086, 21.51], [7.358, 5.797, 18.707], [1.705, 6.09, 23.098], [6.96, 6.092, 23.099], [1.823, 8.071, 19.274], [4.418, 0.999, 19.836], [5.037, 3.91, 14.928], [9.542, 0.843, 21.994], [3.176, 9.594, 21.714], [2.852, 0.843, 23.529], [3.177, 6.094, 21.712], [0.452, 2.59, 21.512], [8.108, 0.841, 23.521], [4.293, 0.843, 22.005], [9.68, 0.879, 19.744], [7.939, 7.876, 18.757], [0.468, 9.468, 19.443], [5.499, 9.978, 19.086], [4.293, 4.344, 22.002], [2.396, 6.33, 15.834], [2.511, 1.373, 13.371], [5.815, 7.924, 19.114], [0.454, 9.587, 21.512], [8.425, 2.591, 21.705], [1.706, 2.592, 23.098], [2.851, 7.842, 23.527], [8.182, 3.994, 18.082], [1.266, 0.604, 12.064], [4.87, 6.859, 16.799], [7.859, 7.972, 16.76], [6.691, 1.864, 15.097], [9.93, 8.656, 16.027], [4.367, 5.957, 14.867], [7.474, 9.864, 19.318], [1.47, 2.188, 17.319], [10.477, 4.646, 13.46], [2.046, 3.719, 19.384], [0.482, 6.542, 17.473], [6.167, 6.081, 13.55], [0.218, 2.285, 15.565], [1.166, 5.847, 19.466], [5.914, 8.725, 16.14], [4.362, 8.291, 14.548], [7.16, 3.872, 14.058], [7.988, 0.812, 14.044], [1.859, 0.744, 15.121], [6.4, 10.524, 17.256]]}, "notes_on_the_results": {"known_limit": "Where our DFT code holds a lanthanide's 4f shell in the core, it uses pslibrary's PAW files with an added f projector. That projector was set by agreement with VASP, so a repeat in VASP isn't wholly independent. "}, "run_times": ["melt and quench of 2 cells with the learned potential PET-MAD, 64 runs (164 atoms): 3,390 to 8,119 s each on 4 vCPUs (AMD EPYC).", "r²SCAN relaxation in our DFT code, 128 runs (164 atoms): 139 to 1,400 s each on 16 vCPUs (AMD EPYC, Intel Xeon).", "HSE06 single point in our DFT code, 4 runs (164 atoms): 642 to 1,086 s each on 16 vCPUs (AMD EPYC, Intel Xeon)."]}